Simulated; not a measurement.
{"formula": "V2O3", "space_group": "P1", "property": "band gap", "method": {"name": "HSE06, without phonons or spin–orbit coupling", "program": "dft", "known_error": "In our tests on seven magnetic oxides of Ti or V, HSE06's gap was 0.9 to 2.2 eV wider than the measured one."}, "notes": ["Whether the gap is direct is judged in the zone of the magnetic cell, which is twice as large as the crystal's primitive cell and folds its bands.", "Excitations within a partly filled d shell can absorb light far below this gap.", "The remaining notes are on the crystal's structure and ground state.", "r²SCAN+U can choose the wrong magnetic order, or give one to a crystal that really has none.", "With a U, an order of the d orbitals can distort a crystal far more than it really does."], "caution": "The crystal's structure or ground state is in some doubt; see the notes after the results.", "values": {"band_gap_eV": 2.51, "gap_type": "indirect, but nearly direct", "least_direct_gap_eV": 2.54, "sizes_of_the_largest_moments_within_atomic_spheres_μB": {"V": 1.5}}, "measured": ["Measured on V2O3 (phase not stated): band gap 0.66 eV (70 K).", "Measured on V2O3 (monoclinic, antiferromagnetic insulator, C2/c): band gap 0.75 eV (single crystal, optical conductivity).", "Measured on V2O3 (C2/c): band gap 0.6 eV (at an unstated temperature).", "Measured on V2O3 (phase not stated): band gap 0.6 eV (approximate, insulating phase below about 150 K).", "Measured on V2O3 (monoclinic, C2/c): optical gap 0.66 eV (low-temperature insulating phase).", "Measured on V2O3 (phase not stated): ordered moment 1.2 μB (for V, antiferromagnetic phase).", "Measured on V2O3 (C2/c): ordered moment 1.2 μB (for V, neutron diffraction).", "Measured on V2O3 (monoclinic): ordered moment 1.2 μB (for V, low-temperature phase)."], "structure": {"cell": {"a": 2.984, "b": 5.089, "c": 7.014, "alpha": 94.64, "beta": 102.21, "gamma": 90.37}, "sites": [["V", "1a", 0, 0, 0], ["V", "1a", 0.153, 0.4278, 0.324], ["V", "1a", 0.4472, 0.4882, 0.914], ["V", "1a", 0.7965, 0.9592, 0.5875], ["O", "1a", 0.0299, 0.6508, 0.0884], ["O", "1a", 0.2155, 0.1115, 0.4521], ["O", "1a", 0.4048, 0.8348, 0.8028], ["O", "1a", 0.5562, 0.2244, 0.1262], ["O", "1a", 0.7125, 0.6168, 0.4533], ["O", "1a", 0.8945, 0.2654, 0.8008]], "relaxed_in": "r²SCAN+U (U = 1 eV on V)", "starting_structure": "a calculated one from the Open Quantum Materials Database"}, "ground_state": {"method": "r²SCAN+U", "program": "dft", "energy_above_hull_meV_per_atom": 60, "band_gap_eV": 1.04, "magnetic_order": "antiferromagnetic", "kind_of_order_is_decided_in_this_method": false}, "notes_on_the_results": {"notes": ["The remaining notes are on the crystal's structure and ground state.", "The crystal's structure is within 0.1 Å of space group Cm.", "The crystal's relaxation began in space group Cm with 10 atoms in the primitive cell, and didn't keep that symmetry.", "The crystal lies 60 meV per atom above another structure of this formula, a measured one (COD 1532125) in space group C2/c.", "The magnetic order is undecided, since the lowest states are too close to rank with confidence.", "In rougher runs, whose k-points may differ, another magnetic order lies level with the one that is given, and has a gap in r²SCAN+U that is about 0.4 eV narrower.", "Against the structure on which the magnetic orders were first compared, the lowest one's relaxation strains the crystal by up to 1.6% and shifts atoms by up to 0.06 Å."]}, "run_times": {"this_property": ["HSE06 single point with band energies (20 atoms, 36 k-points, bands at 8 k-points, spin-polarised): 76 s on 16 vCPUs (AMD EPYC)."]}}